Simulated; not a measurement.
{"formula": "Ag2HgI3Br", "space_group": "Cm", "property": "effective masses", "method": {"name": "r²SCAN+rVV10 without spin–orbit coupling or phonons, as the bare bands' conductivity masses, averaged over each edge's carriers at 300 K", "program": "The DFT code and BoltzTraP2 26.3.1", "known_error": "In our tests against HSE06 with spin–orbit coupling, r²SCAN's mean masses were 8% off for the electrons of 12 semiconductors and 13% off for the holes of nine, which were mostly too light."}, "notes": ["A carrier's mass is the harmonic mean over directions.", "The distance to the next band is the least at one k-point, among the states within 0.1 eV of the edge.", "Spin–orbit coupling on its heavy atoms can change the masses markedly.", "The remaining notes are on the crystal's structure and ground state.", "r²SCAN+rVV10 puts Cu's and Ag's filled d levels too high, so such a compound's gap is typically 1 to 2 eV too narrow, and can close.", "With spin–orbit coupling a gap in r²SCAN+rVV10 is usually too narrow, so it needn't be nearer the real one than the gap without."], "values": {"electron_mass_mₑ": 0.28, "electron_masses_by_direction_mₑ": {"along b": 0.21, "at 13° from [10−1]": 0.28, "at 7° from [101]": 0.39}, "electron_density_of_states_mass_mₑ": 0.27, "effective_density_of_conduction_states_at_300_K_per_cm3": 3.6e+18, "conduction_bottom_at": "Γ", "distance_to_the_next_conduction_band_eV": 1.87, "hole_mass_mₑ": 1.3, "hole_masses_by_direction_mₑ": {"at 6° from [101]": 0.82, "along b": 1.4, "at 14° from [10−1]": 2.5}, "hole_density_of_states_mass_mₑ": 2.8, "effective_density_of_valence_states_at_300_K_per_cm3": 1.2e+20, "valence_top_at": "Γ", "distance_to_the_next_valence_band_eV": 0.0}, "structure": {"cell": {"a": 8.852, "b": 8.912, "c": 6.228, "beta": 91.08}, "sites": [["Ag", "4b", 0, 0.2334, 0], ["Hg", "2a", 0.2642, 0, 0.508], ["I", "2a", 0.5174, 0, 0.2446], ["I", "4b", 0.2452, 0.2746, 0.7219], ["Br", "2a", 0.9976, 0, 0.2687]], "relaxed_in": "r²SCAN+rVV10", "starting_structure": "a calculated one from the Open Quantum Materials Database"}, "ground_state": {"method": "r²SCAN+rVV10", "program": "dft", "energy_above_hull_meV_per_atom": 23, "magnetic_order": "none"}, "run_times": {"this_property": ["r²SCAN+rVV10 single point with band energies, 2 runs (7 atoms, 36 k-points): 28 s (bands at 46 k-points) and 33 s (bands at 70 k-points) on 4 vCPUs (Intel Xeon).", "r²SCAN+rVV10 single point with band energies, 4 runs (7 atoms, 36 k-points): from 23 s (bands at 280 k-points) to 24 s (bands at 320 k-points) on 16 vCPUs (Intel Xeon), summing to 94 s.", "BoltzTraP2, band interpolation and Boltzmann transport (7 atoms, 4 bands, 625 irreducible k-points): 35 s on 4 vCPUs (AMD EPYC).", "Together these used 31 vCPU-minutes."]}}